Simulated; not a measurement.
{"formula": "LaGdO2I2", "space_group": "P4mm", "property": "refractive index and optical absorption", "method": {"name": "r²SCAN+rVV10 by independent particles, moved to HSE06's gap, without excitons, local fields, phonons or spin–orbit coupling", "program": "dft", "known_error": "We have no test on magnets, and in our tests on 54 other crystals with direct gaps over 1.2 eV, it missed the refractive index measured below the gap by 3% on average."}, "notes": ["Spin–orbit coupling, which is left out, narrows the band gap by an estimated 0.37 eV, and may move the onsets by as much.", "The remaining notes are on the crystal's structure and ground state.", "The gap in r²SCAN+rVV10 is typically 20 to 30% too narrow, by our tests.", "With spin–orbit coupling a gap in r²SCAN+rVV10 is usually too narrow, so it needn't be nearer the real one than the gap without.", "r²SCAN+rVV10 can choose the wrong magnetic order, or give one to a crystal that really has none."], "values": {"refractive_index_at_long_wavelengths": 2.11, "electronic_permittivity": 4.47, "refractive_index_at_589_nm": 2.17, "refractive_index_at_589_nm_by_polarisation": {"across c": 2.21, "along c": 2.11}, "birefringence_at_long_wavelengths": 0.091, "birefringence_at_589_nm": 0.101, "abbe_number": 27, "onset_of_direct_absorption_at_1_per_μm_eV": 4.6, "onset_above_band_gap_eV": 0.09, "onset_of_direct_absorption_at_10_per_μm_eV": 5.01, "direct_absorption_at_589_nm_per_μm": 0, "efficiency_of_an_ideal_solar_cell_0.5_μm_thick_by_direct_absorption_percent": 0.0}, "structure": {"cell": {"a": 4.054, "c": 9.202}, "sites": [["La", "1a", 0, 0, 0], ["Gd", "1b", 0.5, 0.5, 0.2514], ["O", "2c", 0.5, 0, 0.1334], ["I", "1a", 0, 0, 0.4533], ["I", "1b", 0.5, 0.5, 0.7931]], "relaxed_in": "r²SCAN+rVV10", "starting_structure": "a calculated one from the Open Quantum Materials Database"}, "ground_state": {"method": "r²SCAN+rVV10", "program": "dft", "energy_above_hull_meV_per_atom": 13, "magnetic_order": "antiferromagnetic"}, "notes_on_the_results": {"notes": ["Every transition is moved up by 0.91 eV, which makes the least direct gap 4.51 eV, as in HSE06. That is also its band gap.", "The transition across r²SCAN+rVV10's least direct gap is weak: its Kane energy 2|p|²/m is 0.02 eV, as a mean over polarisations (0.03 across c and 0.00 along c). That is summed over the 2 transitions within about 0.03 eV of the lowest. The first transition at that point whose mean Kane energy is 1 eV or more lies 0.32 eV higher.", "Some polarisation reaches 1 per μm at 4.59 eV, and at 4.70 eV all of them do, a spread of 0.11 eV. By axis, it is first reached at 4.59 eV across c and 4.70 eV along c.", "Up to 12 eV, the mean ε₂, smoothed by 0.1 eV, has peaks of 6.0 at 6.3 eV and 7.7 at 7.7 eV.", "In a magnet one shift for all transitions is crude, and those within an ion's own shell, which colour many such crystals, are missing. Local fields would lower the index and the absorption most for light polarised perpendicular to its layers. In our tests on four layered semiconductors, that index less the one within the layers was 0.2 to 0.6 too high, so a large birefringence may be half the real one, and a small one many times too small or of the wrong sign. If p, d or f levels of I form a band edge, spin–orbit coupling mixes them, which can brighten a weak or forbidden transition, though not one that parity forbids, and can shrink the spread between polarisations. r²SCAN+rVV10 misplaces the f levels of La and Gd, so the transitions from or to them are unreliable.", "The onsets share the error of HSE06's gap. In our tests on crystals other than halides to which it gave 4 to 6 eV, HSE06 missed 14 measured band gaps by 0.4 eV on average, nearly always too narrow, and 28 edges of absorption by as much, either way."]}, "run_times": {"this_property": ["HSE06 single point with band energies (12 atoms, 18 k-points, bands at 5 k-points, spin-polarised): 33 s on 16 vCPUs (Intel Xeon).", "r²SCAN+rVV10 single point with independent-particle optics (12 atoms, 128 k-points, 179 bands, k·p interpolation between the k-points, spin-polarised): 6.8 min on 4 vCPUs (Intel Xeon).", "r²SCAN+rVV10 single point with independent-particle optics (12 atoms, 128 k-points, 1 k-point for the optics, 76 empty bands, spin-polarised): 79 s on 16 vCPUs (Intel Xeon).", "Together these used 57 vCPU-minutes."]}}